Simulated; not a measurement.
{"formula": "In4Sb2S9", "space_group": "P-3c1", "property": "orbital make-up of the electronic states", "method": {"name": "r²SCAN, with Löwdin's projections of the states", "program": "our DFT code", "known_error": "In our tests on 61 crystals, our DFT code and VASP agreed within 0.05 eV on a centre and 1 point on a share nine times in ten, but another choice of orbitals often changes a share by 10 to 60% of itself, and typically moves a centre by 0.1 eV, or by 0.3 for an early metal's d and 0.7 for a metal's p."}, "notes": ["Our DFT code projects the states on free atoms' orbitals, made orthogonal by Löwdin's method, and our own script averages over energy, so counts and shares are approximate.", "A shell's centre is the mean energy of the middle 80% of its filled states, over all its element's atoms, and its marks are the means around their 10% and 90% points. Its count includes its share of the bonds, so a formally empty shell has one too.", "Energies are from the valence-band top, and states are counted down to −17 eV. A shell may have gaps between its marks, so its centre is a mean and needn't be a level. Weight in a distant band can pull a mark far out, and the centre too.", "The shares of the highest filled and the lowest empty state are means over any states that are degenerate with them. Those within 0.3 eV can differ, since a flatter band nearby can outweigh that state.", "The rest of the states lies in shells that aren't named, such as most elements' outer s, or in no orbital, as between the atoms.", "These states are calculated without spin–orbit coupling, which would split In 5p and Sb 5p."], "caution": "The crystal's structure or ground state is in some doubt; see the notes after the results.", "values": {"filled_shells": {"In 5s": {"electrons_per_atom": 0.9, "centre_eV": -6.6, "lower_mark_eV": -13.3, "upper_mark_eV": -3.5}, "In 5p": {"electrons_per_atom": 1.5, "centre_eV": null, "lower_mark_eV": null, "upper_mark_eV": -2.2}, "Sb 5s": {"electrons_per_atom": 1.9, "centre_eV": -7.98, "lower_mark_eV": -12.8, "upper_mark_eV": -0.4}, "Sb 5p": {"electrons_per_atom": 2.2, "centre_eV": null, "lower_mark_eV": null, "upper_mark_eV": -2.4}, "S 3p": {"electrons_per_atom": 4.6, "centre_eV": -2.85, "lower_mark_eV": -5.9, "upper_mark_eV": -1.0}}, "shares_within_0.3_eV_of_the_valence_band_top_percent": {"S 3p": 75, "Sb 5s": 18, "In 5p": 2, "Sb 5p": 1, "In 5s": 1, "the rest": 3}, "shares_within_0.3_eV_of_the_conduction_band_bottom_percent": {"S 3p": 35, "In 5s": 34, "Sb 5p": 14, "In 5p": 5, "the rest": 11}, "shares_of_the_highest_filled_state_percent": {"S 3p": 75, "Sb 5s": 21, "In 5p": 1, "the rest": 3}, "shares_of_the_lowest_empty_state_percent": {"Sb 5p": 39, "In 5s": 25, "In 5p": 8, "S 3p": 7, "the rest": 20}}, "structure": {"cell": {"a": 6.696, "c": 18.136}, "sites": [["In", "4d", "1/3", "2/3", 0.0211], ["In", "4d", "1/3", "2/3", 0.3164], ["Sb", "4c", 0, 0, 0.1485], ["S", "6f", 0.3167, 0, 0.25], ["S", "12g", 0.035, 0.3739, 0.919]], "relaxed_in": "r²SCAN", "starting_structure": "a calculated one from the Alexandria database"}, "ground_state": {"method": "r²SCAN", "program": "our DFT code", "energy_above_hull_meV_per_atom": 82, "magnetic_order": "none"}, "notes_on_the_results": {"notes": ["Part of In 5p lies far down, among the s bands, which pull its lower mark down to −13.5 eV, and can pull its centre too, which comes out at −6.69 eV, so neither is given as a value.", "Part of Sb 5p lies far down, among the s bands, which pull its lower mark down to −12.0 eV, and can pull its centre too, which comes out at −4.80 eV, so neither is given as a value.", "The remaining notes are on the crystal's structure and ground state.", "Without spin–orbit coupling, a narrow gap in r²SCAN of a compound of Sb, Te, Hg or Tl can be too wide as well as too narrow."]}, "run_times": {"this_property": ["Our DFT code, r²SCAN single point with density of states (30 atoms, 75 k-points, 300-point k-mesh for the density of states): 56 s on 16 vCPUs (AMD EPYC)."]}}